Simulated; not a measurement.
{"formula": "SrBiO2(NO3)", "space_group": "Cm", "property": "lattice thermal conductivity", "of": {"temperature_K": 600}, "method": {"name": "the phonons' Boltzmann equation with three-phonon, four-phonon and isotope scattering, and wave-like tunnelling between branches, on forces from r²SCAN", "program": "The DFT code, phono3py 4.13 and FourPhonon 1.3, with our own scripts for the force constants", "known_error": "In our tests near 300 K, some in PBEsol, crystals that were too anharmonic for this method or had imaginary modes came out at 0.3 to 4 times the measured value."}, "notes": ["The crystal is taken as perfectly ordered, and any mixing of its elements on one kind of site, as in a solid solution, would usually lower the conductivity, and greatly if their masses differ widely.", "An element's sites are numbered in the order in which the structure lists them.", "Wavevectors q are in the reciprocal axes of the conventional cell.", "The vibrations are calculated without spin–orbit coupling, which can shift them with such heavy atoms."], "caution": "Some of these results are doubtful; see the notes after them.", "structure": {"cell": {"a": 5.688, "b": 14.469, "c": 5.83, "beta": 89.49}, "sites": [["Sr", "4b", 0, 0.1569, 0], ["Bi", "4b", -0.0013, 0.3187, 0.5029], ["N", "2a", 0.4791, 0, 0.9708], ["N", "2a", 0.9818, 0, 0.4744], ["O", "2a", 0.2828, 0, 0.8747], ["O", "2a", 1.0501, 0, 0.2674], ["O", "4b", 0.075, 0.4246, 1.0183], ["O", "4b", 0.2474, 0.2484, 0.2722], ["O", "4b", 0.2476, 0.2493, 0.7328], ["O", "4b", 0.4477, 0.4249, 0.5736]], "relaxed_in": "r²SCAN", "starting_structure": "a calculated one from the Materials Project"}, "values": {"conductivity_W_per_m_K": null}, "ground_state": {"method": "r²SCAN", "program": "dft", "energy_above_hull_meV_per_atom": 0, "magnetic_order": "none"}, "notes_on_the_results": {"notes": ["The conductivity isn't settled, since at 600 K the calculated widths of its phonons are on average 60.7% of their frequencies, counting none as over 100%, and we trust this perturbation theory only up to 8%. Without four-phonon scattering, whose calculated rates are unsure once they are so high, the mean width would be 9.4%. The fitted force constants give no imaginary phonon.", "The solution itself came to 1.60 W/(m K), as a mean over directions. That and the figures below may be far off, and count as no values. In our tests, crystals that were too anharmonic mostly came out at 0.4 to 0.9 times their measured conductivities, but CuI at 4 times. The force constants were fitted to the forces in 142 randomly displaced supercells, with Born charges found by perturbation theory with r²SCAN.", "By direction, the solution came to 1.59 W/(m K) along a, 2.00 along b and 1.23 along c.", "The heat capacity is 2.44 MJ/(m³ K). In displacements as large as classical thermal motion's, the cubic forces are 19% of the harmonic ones. The strongest bonds set that figure, which says little of a loosely held atom. Over all the modes, most of which carry little heat, the phonons' widths are on average 60.7% of their frequencies, and would be 9.4% without four-phonon scattering. Four-phonon collisions make 17% of the scattering of those that carry the heat.", "Half of the heat is carried by phonons below 358 cm⁻¹, and nine tenths below 482, in a spectrum that reaches 1484 and whose widest gap runs from 1091 to 1360. Half is carried by free paths of over 0.86 nm, in modes that hold 3.0% of the heat capacity. Half is carried by phonons that are faster than 3.5 km/s, and half by those that live longer than 0.23 ps. These medians follow whichever modes still carry the heat, so more scattering can raise them.", "By frequency, 70% of the heat is carried below 400 cm⁻¹, and from there, in steps of 100 cm⁻¹, the shares are 24 and 6%. By branch, counted from the lowest at each wavevector, the first 6 carry 1, 2, 1, 0, 0 and 0%, and the other 42 together 96%.", "These are the 8 modes with the largest shares of the heat on this mesh of 486 wavevectors, each with its number of equivalent wavevectors, its frequency, speed and lifetime, and their joint share: branch 29 at q = (1/9, 2/3, 0), ×4, 351 cm⁻¹, 9.5 km/s, 0.28 ps, 1.3%; branch 29 at q = (1/9, 1/3, 1/9), ×4, 358 cm⁻¹, 8.6 km/s, 0.23 ps, 0.9%; branch 28 at q = (1/9, 1/3, 2/9), ×4, 343 cm⁻¹, 7.8 km/s, 0.28 ps, 0.9%; branch 29 at q = (1/9, 2/3, 1/9), ×4, 346 cm⁻¹, 7.5 km/s, 0.28 ps, 0.8%; branch 28 at q = (1/9, 2/3, 2/9), ×4, 338 cm⁻¹, 7.2 km/s, 0.27 ps, 0.7%; branch 33 at q = (2/9, 1/3, 0), ×4, 472 cm⁻¹, 7.9 km/s, 0.23 ps, 0.7%; branch 29 at q = (2/9, 1/3, 4/9), ×4, 382 cm⁻¹, 8.0 km/s, 0.21 ps, 0.7%; branch 28 at q = (1/9, 2/3, −1/9), ×4, 341 cm⁻¹, 7.3 km/s, 0.24 ps, 0.7%. The modes nearest Γ also stand for the longer waves that the mesh misses, so their shares, and those of the lowest frequencies, depend on the mesh. The four-phonon rates are sampled at random, so the lifetime and share of a mode that is scattered mostly that way can be far off.", "It would be 20% higher without four-phonon scattering, the same with one isotope of each element, and the same by relaxation times, which treat every collision as resisting the flow. Tunnelling between modes gives 82% of it, or 1.3 W/(m K), which is left out of the shares of the heat above. In grains of 100 nm, whose walls scatter every phonon, it is 1.60 W/(m K), or 100% as much. That includes 1.3 W/(m K) of tunnelling, which was calculated again with the walls' scattering added to the modes' widths. Of the heat in those grains, tunnelling aside, half is carried below 358 cm⁻¹ and nine tenths below 482, and the lowest three branches carry 3%. With tunnelling, the conductivity within such a grain is 1.58 W/(m K) along a, 2.00 along b and 1.23 along c. Tunnelling isn't calculated again for the mean values without four-phonon scattering and with one isotope of each element, but is held at 1.3 W/(m K).", "By the fitted force constants, the lowest optical mode at Γ is 60 cm⁻¹, with 89% of its kinetic energy on O (66% on O6 and 20% on O3); and the lowest mode of the waves that double the cell, at q = (0, 0, 1/2), is 28 cm⁻¹, with 47% of its kinetic energy on Bi, 41% on O (28% on O6) and 11% on Sr. Under 40 cm⁻¹ the fit can be off by tens of cm⁻¹, and can hide a weak instability. A mode can be low because its atoms are heavy, so these shares needn't show which atom is held most loosely.", "At 600 K its phonons are strongly damped. Heat then also shifts their frequencies, which is left out, and can change the value by a third or more. The widths and the four-phonon share may be too high, and the conductivity too low, since the crystal has stiff bonds, with phonons up to 1484 cm⁻¹, and where such bonds swing, as in a molecular ion, this method can overstate four-phonon scattering.", "A separate calculation of its harmonic spectrum, by frozen waves, found no imaginary mode at its own wavevectors.", "The remaining notes are on the crystal's structure and ground state.", "The crystal's relaxation moved far from the starting structure.", "Learned potentials relaxed some other structures of this formula and put them higher, and DFT didn't calculate them, so one may still be lower.", "Without spin–orbit coupling, a wide gap in r²SCAN of an oxide of Bi is typically within about 10% of the measured edge of absorption."]}, "run_times": {"this_property": ["Drawing of randomly displaced supercells: 3 s on 4 vCPUs (Intel Xeon).", "r²SCAN single point, 92 runs: from 7 s (48 atoms, 2×2×2 k-mesh) to 21 s (80 atoms, 9 k-points) on 16 vCPUs, summing to 20 min.", "r²SCAN single point, 54 runs: from 15 s (64 atoms, 2 k-points) to 28 s (64 atoms, 4 k-points) on 4 vCPUs (AMD EPYC), summing to 19 min.", "r²SCAN DFPT permittivity and Born charges with their ground state (16 atoms, 72 k-points, further k-points of its own for the field's response): 27 s on 16 vCPUs (AMD EPYC).", "phono3py and FourPhonon, phonon Boltzmann transport with three-phonon scattering and randomly sampled four-phonon processes, after a fit of force constants to given forces (16 atoms, 486 three-phonon q-points): 14 min on 16 vCPUs (AMD EPYC).", "Together these used 10 vCPU-hours."]}}